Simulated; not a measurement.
{"formula": "Li2BaNb2O7", "space_group": "C2/m", "property": "relaxed structure and formation energy", "method": {"name": "r²SCAN", "program": "dft", "known_error": "On oxides and halides in our tests, it missed measured formation enthalpies by 0.07 eV per atom and volumes by 1% on average. Its competing phases and elements may have used any of our builds. Put on one zero, their energies agreed within 0.13 meV per atom in nine of ten, but about one magnetic run in fifty ended in another state."}, "notes": ["A learned potential took the relaxation's first steps, and DFT finished it. No distortion of lower symmetry was looked for, except any that an order of spins or orbitals brings, so the crystal may be unstable against one.", "The hull is built from a list of measured and predicted phases of these elements, in the same method. Most of those were relaxed by a learned potential and then loosely by DFT, which in a few left the potential's cell as it was.", "In our tests the cohesive energies of 22 transition metals missed by 0.4 eV per atom on average, and a compound carries its elements' errors in proportion.", "A label such as O1 counts that element's sites, in the structure's order.", "The formation energy is relative to bcc Li, bcc Ba, bcc Nb and O₂ molecules.", "Our list of phases has no other structure of this formula, so none was compared.", "The gap in r²SCAN is typically 20 to 30% too narrow, by our tests."], "structure": {"cell": {"a": 5.674, "b": 5.672, "c": 9.389, "beta": 107.26}, "sites": [["Li", "4g", 0, 0.2459, 0], ["Ba", "2c", 0, 0, 0.5], ["Nb", "4i", 0.395, 0, 0.2599], ["O", "2d", 0, 0.5, 0.5], ["O", "4i", 0.2766, 0, 0.0538], ["O", "8j", 0.1358, 0.2498, 0.2759]], "relaxed_in": "r²SCAN", "before_relaxation": {"source": "a calculated one from the Alexandria database", "space_group": "C2/m", "cell": {"a": 5.759, "b": 5.753, "c": 9.582, "beta": 107.1}, "sites": [["Li", "4g", 0, 0.2455, 0], ["Ba", "2c", 0, 0, 0.5], ["Nb", "4i", 0.4009, 0, 0.2622], ["O", "2d", 0, 0.5, 0.5], ["O", "4i", 0.2779, 0, 0.0566], ["O", "8j", 0.1371, 0.2498, 0.2781]]}}, "values": {"formation_energy_eV_per_atom": -2.904, "energy_above_hull_meV_per_atom": 18, "cohesive_energy_eV_per_atom": 6.07, "band_gap_eV": 2.33, "gap_is_direct": false, "least_direct_gap_eV": 2.68, "density_g_per_cm3": 5.17, "volume_Å3_per_atom": 12.02, "magnetic_order": "none", "dimensions_of_bonding": 3, "is_polar": false, "nearest_neighbours_Å": {"Nb–O": 1.85, "Li–O": 2.05, "Ba–O": 2.83}, "neighbours": {"Li": "6 O (2 at 2.05, 2 at 2.08 and 2 at 2.47 Å)", "Ba": "12 O (4 at 2.83, 4 at 2.84 and 4 at 2.85 Å) [BaO₁₂ cuboctahedron]", "Nb": "6 O at 1.85 to 2.15 Å [NbO₆ octahedron, uneven bonds, angles 85 to 96°]", "O1": "2 Nb at 2.15 Å (180° apart) and 4 Ba at 2.84 Å", "O2": "1 Nb at 1.85 Å and 4 Li (2 at 2.05 and 2 at 2.08 Å)", "O3": "2 Nb at 1.94 and 2.08 Å (171° apart), 1 Li at 2.47 Å and 2 Ba at 2.83 and 2.85 Å"}, "shortest_distances_of_other_pairs_Å": {"Li–Li": 2.79, "Li–Nb": 3.04, "Ba–Nb": 3.5}, "lowest_mixture_of_other_formulas": [{"formula": "Li3NbO4", "space_group": "I-43m", "share_of_atoms": 0.444, "formation_energy_eV_per_atom": -2.628, "structure_is_from": "the Materials Project"}, {"formula": "BaNb2O6", "space_group": "P2_1/c", "share_of_atoms": 0.333, "formation_energy_eV_per_atom": -3.121, "structure_is_from": "the Materials Project"}, {"formula": "Ba5Nb4O15", "space_group": "P-3m1", "share_of_atoms": 0.222, "formation_energy_eV_per_atom": -3.21, "structure_is_from": "the Materials Project"}], "energy_above_that_mixture_meV_per_atom": 18}, "notes_on_the_results": {"notes": ["Through its 6 O, Li shares edges with 4 Li and 4 Nb, and corners with 4 Li (Li–O–Li 153°) and 4 Ba. Through its 12 O, Ba shares faces with 4 Ba and 8 Nb, and corners with 8 Li and 4 Ba. Through its 6 O, Nb shares faces with 4 Ba, edges with 4 Li, and corners with 5 Nb (Nb–O–Nb 171 to 180°).", "No moments survive from a start with parallel spins.", "The band gap is indirect, from the zone-boundary point k = (1, 0, −0.5) to Γ. The least direct gap lies at Γ. Here k is in the reciprocal axes of the conventional cell."]}, "run_times": {"relaxation_and_ground_state": ["The learned potential PET-MAD, first guess at the structure, which DFT may not use (12 atoms): 14 s on 4 vCPUs (AMD EPYC).", "r²SCAN single point (12 atoms, 75 k-points, spin-polarised): 16 s on 4 vCPUs (Intel Xeon).", "r²SCAN relaxation (12 atoms, 75 k-points, 8 steps): 23 s on 4 vCPUs (Intel Xeon).", "r²SCAN relaxation (12 atoms, 243 k-points, 2 steps): 8 s on 16 vCPUs (AMD EPYC).", "r²SCAN single point with band energies (12 atoms, 75 k-points, bands at 134 k-points): 19 s on 16 vCPUs (Intel Xeon).", "r²SCAN single point with band energies (12 atoms, 75 k-points, bands at 15 k-points): 15 s on 4 vCPUs (Intel Xeon).", "Together these used 12 vCPU-minutes."]}}